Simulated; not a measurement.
{"formula": "Li2EuGeSe2S2", "space_group": "C2", "property": "band gap", "method": {"name": "HSE06, without phonons or spin–orbit coupling", "program": "our DFT code", "known_error": "In our tests on three rock-salt chalcogenides of divalent europium, HSE06's gap was 1 to 1.5 eV narrower than the measured one, and we have no test on its other compounds."}, "notes": ["Whether the gap is direct is judged in the zone of the magnetic cell, which is twice as large as the crystal's primitive cell and folds its bands.", "With divalent europium this gap depends on the code: VASP's is usually about 0.3 eV narrower than our DFT code's.", "HSE06 with spin–orbit coupling isn't set up here for magnets.", "The remaining notes are on the crystal's structure and ground state.", "r²SCAN can make the volume of a compound of divalent Eu 5% too small.", "r²SCAN puts europium's filled 4f states too high, so the real gap may be much wider than r²SCAN's.", "r²SCAN can choose the wrong magnetic order, or give one to a crystal that really has none."], "values": {"band_gap_eV": 2.0, "gap_type": "indirect", "least_direct_gap_eV": 2.04, "band_gap_with_spin_orbit_eV": null}, "structure": {"cell": {"a": 10.272, "b": 6.707, "c": 6.708, "beta": 129.86}, "sites": [["Li", "4c", 0.2496, 0, 0.2658], ["Eu", "2a", 0, 0.4934, 0], ["Ge", "2b", 0, 0.0146, 0.5], ["Se", "4c", 0.1652, 0.8045, 0.8659], ["S", "4c", 0.164, 0.2023, 0.4675]], "relaxed_in": "r²SCAN", "starting_structure": "a calculated one from the Open Quantum Materials Database"}, "ground_state": {"method": "r²SCAN", "program": "our DFT code", "energy_above_hull_meV_per_atom": 5, "band_gap_eV": 0.29, "magnetic_order": "antiferromagnetic"}, "run_times": {"this_property": ["Our DFT code, HSE06 single point with band energies (16 atoms, 18 k-points, bands at 5 k-points, spin-polarised): 1.7 min on 16 vCPUs (Intel Xeon)."]}}